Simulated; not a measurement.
{"material": "TaPt₂ on AlGaN₂(10-10)", "family": "contacts to nitride semiconductors", "design": {"semiconductor": "AlGaN2", "face": "(10-10)", "contact": "TaPt2"}, "name": "TaPt₂ on AlGaN₂(10-10)", "semiconductor": "AlGaN2", "semiconductor_face": "(10-10)", "contact": "TaPt2", "contact_structure": "relaxed from COD 1523693", "contact_space_group": "Cmcm", "spin": "none, so any magnetic order is left out", "terminating_element": null, "segregated_element": null, "method": "Periodic cells of alternating semiconductor and contact, each with two interfaces and its own orientation of the contact, which takes the strain. The learned potential PET-MAD chose each cell's endings and arrangement. Our DFT code then relaxed all but the semiconductor's middle in r²SCAN (PAW, 480 eV). A barrier joins r²SCAN's Fermi level to the bulk's HSE06 band edges through the electrostatic potential in that middle, with spin–orbit coupling in the valence edge. It is the named face's, and the interface energy is the mean of that face's and the opposite one's. The interface energy is against the bulk semiconductor and the strained contact, whose strain energy is the learned potential's, at the chemical potentials given, which are in the middle of any range that is left free, and against the pure element for any added atoms. That with no reservoir has each cell at the potentials that favour it least, of those that the two crystals allow with the difference between the two mixed elements held as given. A relaxation has settled once its forces are under 0.12 eV/Å and the next step promises under 0.03 eV, or once they are under 0.35 eV/Å and two steps have gained under 0.03 eV.", "check_against_measurements": {"summary": "This method failed its comparison with measurements on such contacts. Against published electron barriers of 13 contacts on GaN and AlN, it was 1.16 eV off (root mean square), though studies of n-type and p-type layers differ by more than that among themselves. Within one study, the difference between two contacts was 1.00 eV off, which is worse than the 0.42 eV of predicting none. AlGaN₂, BN, most compounds and interface energies are unchecked. That comparison came before the search was made to favour stoichiometric faces, and a rerun of most of its cases was still worse than predicting none. The calculated gaps of GaN and AlN are 3.15 and 5.61 eV, against a measured 3.43 (Liu et al., MRS Proceedings) and 6.02 (Physical Review B 82, 075208, 2010). So these values are this method's, and aren't known to be a real contact's.", "properties": {}}, "notes": ["this face is nonpolar, but the ordered crystal's two sides differ, so the barrier is one side's, and is rough, as the potential's slope in the semiconductor's middle is followed in a straight line to the face", "every interface is clean and at 0 K; the search lets the outer 3 to 4 Å of each crystal mix, which for a reactive metal can take up most or all of the contact, as that may be only 11 Å thick", "the search is short and can miss the lowest arrangement, and the barriers have no image lowering or band bending", "the k-mesh is shifted to leave out the zone's centre, so states at a band's very edge aren't sampled; a negative barrier means that the Fermi level lies in the band, and its size is rough", "VASP supplied the band edges' small steps from the k-mesh to the true extrema, and the spin–orbit shift", "the two mixed elements' chemical potentials differ as the energies of formation of AlN and GaN do, or as nearly as the contact allows", "in choosing the cells, any more or less N than a stoichiometric face has was priced at whichever end of the semiconductor's range of chemical potentials favours it least", "AlGaN₂ is an ordered crystal, which stands for the alloy with equal parts"], "electron_barrier_eV": 1.71, "hole_barrier_eV": 2.47, "hse06_band_gap_eV": 4.18, "interface_energy_J_per_m2": 1.57, "interface_energy_with_no_reservoir_J_per_m2": 1.88, "values_are": "means over the cells", "cells_without_a_result": 0, "barrier_standard_error_eV": 0.14, "barrier_standard_error_is": "from the 0.27 eV by which such a contact's cells usually scatter", "chemical_potentials_against_the_elements_eV": {"Al": -2.6, "Ga": -0.65, "N": -0.65, "Ta": -1.23, "Pt": -0.61}, "cells": [{"contact_face": "(110)", "contact_strains_percent": [5.0, -1.0], "area_angstrom2": 48.1, "formula": "Al27Ga30N57Pt29Ta16", "electron_barrier_eV": 1.68, "hole_barrier_eV": 2.5, "interface_energy_J_per_m2": 1.54, "rough_electron_barrier_at_the_opposite_face_eV": 1.19, "k_mesh": [6, 4, 1], "largest_force_eV_per_angstrom": 0.118, "relaxation_settled": true, "thickest_mixed_layer_angstrom": 0.0, "contact_atoms": 45, "contact_atoms_over_3.6_angstrom_from_the_semiconductors": 31, "structure_from_the_learned_potential": {"lattice_angstrom": [[0.0, 5.098, 0.0], [-9.436, 0.0, 0.0], [3.946, 0.859, 42.029]], "species": ["Pt", "Pt", "Ta", "Ta", "Pt", "Pt", "Pt", "Ta", "Ta", "Ga", "N", "Ga", "Ga", "N", "N", "N", "Al", "N", "N", "Al", "Al", "Ga", "Ga", "N", "N", "Ga", "N", "N", "N", "Al", "Al", "N", "Al", "N", "N", "N", "Ga", "Ga", "Ga", "Al", "N", "Al", "N", "Al", "N", "Ga", "N", "Ga", "N", "Ga", "N", "Al", "N", "Al", "N", "Al", "N", "Ga", "N", "Ga", "N", "Ga", "N", "Al", "N", "Al", "N", "Al", "N", "Ga", "N", "Ga", "N", "Ga", "N", "Al", "N", "Al", "N", "Al", "N", "Ga", "N", "Ga", "N", "Ga", "N", "Al", "N", "Al", "N", "Al", "N", "Ga", "N", "Ga", "N", "Ga", "N", "Al", "Al", "Al", "N", "N", "N", "N", "N", "Ga", "Ga", "Ga", "N", "Al", "Al", "N", "N", "N", "Al", "N", "N", "N", "Ga", "Ga", "Ga", "Pt", "Pt", "Ta", "Ta", "Pt", "Pt", "Pt", "Pt", "Ta", "Ta", "Pt", "Pt", "Pt", "Pt", "Ta", "Ta", "Pt", "Pt", "Pt", "Pt", "Ta", "Ta", "Pt", "Pt", "Pt", "Pt", "Ta", "Ta", "Pt", "Pt", "Pt", "Pt", "Ta", "Ta", "Pt", "Pt"], "cartesian_positions_angstrom": [[-2.4, 0.489, -16.69], [-7.002, 0.498, -16.671], [-9.427, 1.709, -16.621], [-4.696, 1.788, -16.494], [-1.898, 2.973, -15.226], [-7.537, 2.98, -15.218], [-4.718, 3.76, -14.89], [-1.758, 0.353, -14.195], [-7.679, 0.352, -14.189], [-9.437, 2.763, -13.47], [-9.44, 0.528, -13.201], [-3.31, 2.649, -13.183], [-6.129, 2.653, -13.179], [-3.111, 0.695, -12.975], [-6.328, 0.7, -12.969], [-9.437, 3.189, -11.53], [-9.436, 5.086, -11.335], [-3.164, 3.23, -11.355], [-6.273, 3.232, -11.35], [-3.163, 5.111, -11.249], [-6.272, 5.113, -11.246], [-1.558, 2.536, -10.505], [-7.88, 2.537, -10.504], [-1.55, 0.573, -10.43], [-7.887, 0.574, -10.428], [-4.718, 2.546, -10.404], [-4.717, 0.592, -10.369], [-1.562, 3.202, -8.68], [-7.875, 3.202, -8.679], [-1.562, 5.099, -8.605], [-7.874, 5.099, -8.604], [-4.718, 3.214, -8.611], [-4.717, 5.104, -8.564], [-3.132, 0.581, -7.708], [-6.304, 0.581, -7.708], [-9.437, 0.577, -7.71], [-0.0, 2.54, -7.73], [-3.13, 2.545, -7.719], [-6.306, 2.545, -7.719], [-6.294, 0.008, -5.886], [-6.295, 3.212, -5.913], [-3.141, 0.008, -5.886], [-3.142, 3.212, -5.913], [-9.436, 0.007, -5.889], [-9.437, 3.21, -5.92], [-7.864, 2.55, -4.994], [-7.864, 0.584, -4.994], [-4.718, 2.55, -4.994], [-4.718, 0.584, -4.994], [-1.573, 2.55, -4.994], [-1.573, 0.584, -4.994], [-4.718, 0.012, -3.178], [-4.718, 3.217, -3.178], [-1.573, 0.012, -3.178], [-1.573, 3.217, -3.178], [-7.864, 0.012, -3.178], [-7.864, 3.217, -3.178], [-6.291, 2.55, -2.27], [-6.291, 0.584, -2.27], [-3.145, 2.55, -2.27], [-3.145, 0.584, -2.27], [-9.436, 2.55, -2.27], [-9.436, 0.584, -2.27], [-3.145, 0.012, -0.454], [-3.145, 3.217, -0.454], [-9.436, 0.012, -0.454], [-9.436, 3.217, -0.454], [-6.291, 0.012, -0.454], [-6.291, 3.217, -0.454], [-4.718, 2.55, 0.454], [-4.718, 0.584, 0.454], [-1.573, 2.55, 0.454], [-1.573, 0.584, 0.454], [-7.864, 2.55, 0.454], [-7.864, 0.584, 0.454], [-1.573, 0.012, 2.27], [-1.573, 3.217, 2.27], [-7.864, 0.012, 2.27], [-7.864, 3.217, 2.27], [-4.718, 0.012, 2.27], [-4.718, 3.217, 2.27], [-3.145, 2.55, 3.178], [-3.145, 0.584, 3.178], [-9.436, 2.55, 3.178], [-9.436, 0.584, 3.178], [-6.291, 2.55, 3.178], [-6.291, 0.584, 3.178], [-9.436, 0.012, 4.994], [-9.436, 3.217, 4.994], [-6.291, 0.012, 4.994], [-6.291, 3.217, 4.994], [-3.145, 0.012, 4.994], [-3.145, 3.217, 4.994], [-1.576, 2.553, 5.897], [-1.581, 0.588, 5.91], [-7.863, 2.55, 5.894], [-7.864, 0.587, 5.89], [-4.715, 2.553, 5.897], [-4.711, 0.588, 5.91], [-7.862, 5.102, 7.682], [-1.592, 5.112, 7.714], [-4.698, 5.112, 7.715], [-1.587, 3.22, 7.73], [-4.704, 3.22, 7.73], [-7.863, 3.208, 7.727], [-0.009, 0.581, 8.575], [-6.282, 0.58, 8.578], [-0.012, 2.538, 8.61], [-6.278, 2.538, 8.612], [-3.145, 2.565, 8.649], [-3.146, 0.602, 8.696], [-9.407, 5.084, 10.345], [-6.318, 5.084, 10.35], [-0.012, 3.204, 10.433], [-6.276, 3.203, 10.436], [-3.146, 3.274, 10.498], [-3.145, 0.082, 10.534], [-7.865, 0.566, 11.181], [-4.821, 0.665, 11.368], [-1.47, 0.666, 11.363], [-7.863, 2.478, 11.378], [-4.748, 2.676, 11.486], [-1.539, 2.676, 11.48], [-7.865, 4.291, 13.038], [-3.14, 3.835, 13.183], [-0.871, 0.4, 13.296], [-5.413, 0.401, 13.303], [-7.854, 1.599, 14.32], [-3.141, 1.31, 14.409], [-0.788, 2.989, 14.394], [-5.489, 2.991, 14.396], [-7.858, 4.141, 15.61], [-3.132, 4.033, 15.721], [-5.488, 0.28, 16.01], [-0.782, 0.29, 15.995], [-7.851, 1.447, 17.096], [-3.137, 1.42, 17.161], [-0.758, 2.817, 17.42], [-5.506, 2.817, 17.412], [-7.851, 3.91, 18.391], [-3.126, 3.885, 18.447], [-0.773, 0.385, 18.831], [-5.485, 0.389, 18.87], [-7.842, 1.485, 19.736], [-3.137, 1.473, 19.784], [-0.772, 2.866, 20.058], [-5.485, 2.89, 20.034], [-7.845, 3.902, 21.237], [-3.129, 3.895, 21.27], [-0.764, 0.182, 21.571], [-5.488, 0.188, 21.633], [-7.835, 1.278, 22.503], [-3.131, 1.267, 22.536], [-0.763, 2.819, 22.903], [-5.48, 2.831, 22.851], [-7.864, 3.949, 23.852], [-3.094, 3.944, 23.879], [-0.762, 0.152, 24.298], [-5.475, 0.025, 24.502]]}, "structure_relaxed_in_r2scan": {"lattice_angstrom": [[0.0, 5.098, 0.0], [-9.436, 0.0, 0.0], [3.946, 0.884, 41.985]], "species": ["Pt", "Pt", "Ta", "Ta", "Pt", "Pt", "Pt", "Ta", "Ta", "Ga", "N", "Ga", "Ga", "N", "N", "N", "Al", "N", "N", "Al", "Al", "Ga", "Ga", "N", "N", "Ga", "N", "N", "N", "Al", "Al", "N", "Al", "N", "N", "N", "Ga", "Ga", "Ga", "Al", "N", "Al", "N", "Al", "N", "Ga", "N", "Ga", "N", "Ga", "N", "Al", "N", "Al", "N", "Al", "N", "Ga", "N", "Ga", "N", "Ga", "N", "Al", "N", "Al", "N", "Al", "N", "Ga", "N", "Ga", "N", "Ga", "N", "Al", "N", "Al", "N", "Al", "N", "Ga", "N", "Ga", "N", "Ga", "N", "Al", "N", "Al", "N", "Al", "N", "Ga", "N", "Ga", "N", "Ga", "N", "Al", "Al", "Al", "N", "N", "N", "N", "N", "Ga", "Ga", "Ga", "N", "Al", "Al", "N", "N", "N", "Al", "N", "N", "N", "Ga", "Ga", "Ga", "Pt", "Pt", "Ta", "Ta", "Pt", "Pt", "Pt", "Pt", "Ta", "Ta", "Pt", "Pt", "Pt", "Pt", "Ta", "Ta", "Pt", "Pt", "Pt", "Pt", "Ta", "Ta", "Pt", "Pt", "Pt", "Pt", "Ta", "Ta", "Pt", "Pt", "Pt", "Pt", "Ta", "Ta", "Pt", "Pt"], "cartesian_positions_angstrom": [[-2.398, 0.492, -16.67], [-7.026, 0.493, -16.65], [-9.432, 1.743, -16.587], [-4.71, 1.834, -16.496], [-1.925, 3.002, -15.225], [-7.507, 3.003, -15.216], [-4.716, 3.789, -14.893], [-1.787, 0.354, -14.187], [-7.648, 0.352, -14.177], [-9.436, 2.79, -13.532], [-9.438, 0.516, -13.232], [-3.323, 2.664, -13.193], [-6.109, 2.665, -13.19], [-3.108, 0.719, -12.943], [-6.324, 0.72, -12.938], [-9.436, 3.195, -11.54], [-9.437, 5.092, -11.359], [-3.161, 3.239, -11.347], [-6.274, 3.24, -11.344], [-3.161, 5.118, -11.241], [-6.274, 5.118, -11.238], [-1.551, 2.543, -10.521], [-7.885, 2.542, -10.52], [-1.543, 0.582, -10.422], [-7.893, 0.582, -10.421], [-4.717, 2.554, -10.409], [-4.717, 0.603, -10.351], [-1.56, 3.205, -8.679], [-7.876, 3.205, -8.679], [-1.558, 5.103, -8.613], [-7.879, 5.103, -8.612], [-4.718, 3.217, -8.604], [-4.718, 5.108, -8.564], [-3.129, 0.583, -7.703], [-6.306, 0.583, -7.704], [-9.436, 0.582, -7.703], [0.0, 2.543, -7.735], [-3.127, 2.546, -7.726], [-6.308, 2.546, -7.727], [-6.296, 0.008, -5.891], [-6.295, 3.211, -5.911], [-3.14, 0.008, -5.89], [-3.141, 3.211, -5.911], [-9.436, 0.007, -5.893], [-9.436, 3.209, -5.917], [-7.864, 2.55, -4.994], [-7.864, 0.584, -4.994], [-4.718, 2.55, -4.994], [-4.718, 0.584, -4.994], [-1.573, 2.55, -4.994], [-1.573, 0.584, -4.994], [-4.718, 0.012, -3.178], [-4.718, 3.217, -3.178], [-1.573, 0.012, -3.178], [-1.573, 3.217, -3.178], [-7.864, 0.012, -3.178], [-7.864, 3.217, -3.178], [-6.291, 2.55, -2.27], [-6.291, 0.584, -2.27], [-3.145, 2.55, -2.27], [-3.145, 0.584, -2.27], [-9.436, 2.55, -2.27], [-9.436, 0.584, -2.27], [-3.145, 0.012, -0.454], [-3.145, 3.217, -0.454], [-9.436, 0.012, -0.454], [-9.436, 3.217, -0.454], [-6.291, 0.012, -0.454], [-6.291, 3.217, -0.454], [-4.718, 2.55, 0.454], [-4.718, 0.584, 0.454], [-1.573, 2.55, 0.454], [-1.573, 0.584, 0.454], [-7.864, 2.55, 0.454], [-7.864, 0.584, 0.454], [-1.573, 0.012, 2.27], [-1.573, 3.217, 2.27], [-7.864, 0.012, 2.27], [-7.864, 3.217, 2.27], [-4.718, 0.012, 2.27], [-4.718, 3.217, 2.27], [-3.145, 2.55, 3.178], [-3.145, 0.584, 3.178], [-9.436, 2.55, 3.178], [-9.436, 0.584, 3.178], [-6.291, 2.55, 3.178], [-6.291, 0.584, 3.178], [-9.436, 0.012, 4.994], [-9.436, 3.217, 4.994], [-6.291, 0.012, 4.994], [-6.291, 3.217, 4.994], [-3.145, 0.012, 4.994], [-3.145, 3.217, 4.994], [-1.577, 2.55, 5.902], [-1.58, 0.587, 5.902], [-7.863, 2.548, 5.903], [-7.863, 0.586, 5.888], [-4.714, 2.55, 5.902], [-4.711, 0.587, 5.903], [-7.863, 5.096, 7.691], [-1.591, 5.106, 7.716], [-4.701, 5.106, 7.717], [-1.588, 3.213, 7.721], [-4.704, 3.213, 7.722], [-7.863, 3.2, 7.728], [-0.011, 0.574, 8.57], [-6.279, 0.574, 8.574], [-0.014, 2.529, 8.621], [-6.276, 2.529, 8.624], [-3.146, 2.558, 8.651], [-3.146, 0.598, 8.683], [-9.405, 5.073, 10.357], [-6.323, 5.073, 10.364], [-0.024, 3.193, 10.43], [-6.265, 3.193, 10.434], [-3.146, 3.266, 10.48], [-3.145, 0.073, 10.531], [-7.866, 0.564, 11.163], [-4.821, 0.651, 11.368], [-1.469, 0.652, 11.36], [-7.863, 2.473, 11.39], [-4.738, 2.662, 11.492], [-1.551, 2.66, 11.483], [-7.857, 4.259, 13.059], [-3.131, 3.834, 13.15], [-0.868, 0.415, 13.306], [-5.4, 0.415, 13.318], [-7.848, 1.593, 14.245], [-3.136, 1.315, 14.393], [-0.79, 3.012, 14.491], [-5.475, 3.014, 14.486], [-7.852, 4.121, 15.6], [-3.131, 4.052, 15.679], [-5.501, 0.282, 16.046], [-0.765, 0.305, 16.014], [-7.849, 1.527, 17.026], [-3.134, 1.474, 17.122], [-0.763, 2.846, 17.431], [-5.5, 2.84, 17.431], [-7.85, 3.962, 18.385], [-3.13, 3.936, 18.403], [-0.774, 0.394, 18.856], [-5.487, 0.395, 18.9], [-7.839, 1.513, 19.684], [-3.138, 1.502, 19.744], [-0.772, 2.89, 20.066], [-5.487, 2.912, 20.064], [-7.846, 3.907, 21.225], [-3.13, 3.91, 21.243], [-0.766, 0.224, 21.534], [-5.492, 0.232, 21.614], [-7.851, 1.318, 22.439], [-3.128, 1.309, 22.478], [-0.771, 2.874, 22.88], [-5.484, 2.876, 22.86], [-7.89, 3.975, 23.842], [-3.079, 3.968, 23.864], [-0.769, 0.247, 24.263], [-5.481, 0.115, 24.43]]}}, {"contact_face": "(110)", "contact_strains_percent": [5.0, -1.0], "area_angstrom2": 48.1, "formula": "Al24Ga27N51Pt23Ta14", "electron_barrier_eV": 1.83, "hole_barrier_eV": 2.35, "interface_energy_J_per_m2": 1.6, "rough_electron_barrier_at_the_opposite_face_eV": 1.08, "k_mesh": [6, 4, 1], "largest_force_eV_per_angstrom": 0.107, "relaxation_settled": true, "thickest_mixed_layer_angstrom": 0.0, "contact_atoms": 37, "contact_atoms_over_3.6_angstrom_from_the_semiconductors": 24, "structure_from_the_learned_potential": {"lattice_angstrom": [[0.0, 5.098, 0.0], [-9.436, 0.0, 0.0], [-2.008, -2.189, 36.753]], "species": ["Pt", "Pt", "Ta", "Ta", "Pt", "Pt", "Pt", "Ta", "Ta", "Ga", "N", "Ga", "Ga", "N", "N", "N", "Al", "N", "N", "Al", "Al", "Ga", "Ga", "N", "N", "N", "Ga", "Al", "N", "Al", "N", "Al", "N", "Ga", "N", "Ga", "N", "Ga", "N", "Al", "N", "Al", "N", "Al", "N", "Ga", "N", "Ga", "N", "Ga", "N", "Al", "N", "Al", "N", "Al", "N", "Ga", "N", "Ga", "N", "Ga", "N", "Al", "N", "Al", "N", "Al", "N", "Ga", "N", "Ga", "N", "Ga", "N", "Al", "N", "Al", "N", "Al", "N", "Ga", "N", "Ga", "N", "Ga", "N", "Al", "Al", "Al", "N", "N", "N", "N", "Ga", "N", "N", "Ga", "Ga", "Al", "N", "Al", "Al", "N", "N", "N", "N", "N", "Ga", "Ga", "Ga", "Ta", "Ta", "Pt", "Pt", "Pt", "Pt", "Ta", "Ta", "Pt", "Pt", "Pt", "Pt", "Ta", "Ta", "Pt", "Pt", "Pt", "Pt", "Ta", "Ta", "Pt", "Pt", "Pt", "Pt", "Ta", "Ta", "Pt", "Pt"], "cartesian_positions_angstrom": [[-7.108, 0.428, -14.061], [-2.254, 0.423, -14.009], [-4.7, 4.328, -13.881], [-9.391, 4.235, -13.866], [-6.653, 3.072, -12.535], [-2.782, 3.065, -12.51], [-0.002, 2.161, -12.4], [-2.978, 0.518, -11.499], [-6.462, 0.521, -11.517], [-4.72, 2.819, -10.785], [-4.727, 0.635, -10.492], [-8.003, 2.646, -10.455], [-1.432, 2.645, -10.443], [-1.668, 0.635, -10.22], [-7.773, 0.628, -10.238], [-4.719, 3.227, -8.828], [-4.719, 5.12, -8.634], [-7.889, 3.22, -8.638], [-1.546, 3.221, -8.629], [-1.563, 5.099, -8.505], [-7.872, 5.1, -8.516], [-3.171, 2.548, -7.784], [-6.266, 2.548, -7.786], [-6.265, 0.584, -7.705], [-3.174, 0.584, -7.701], [-9.434, 0.583, -7.651], [0.002, 2.53, -7.682], [-6.28, 0.009, -5.885], [-6.285, 3.208, -5.955], [-3.156, 0.008, -5.883], [-3.152, 3.208, -5.953], [-9.435, 0.005, -5.851], [-9.436, 3.216, -5.897], [-7.864, 2.55, -4.994], [-7.864, 0.584, -4.994], [-4.718, 2.55, -4.994], [-4.718, 0.584, -4.994], [-1.573, 2.55, -4.994], [-1.573, 0.584, -4.994], [-4.718, 0.012, -3.178], [-4.718, 3.217, -3.178], [-1.573, 0.012, -3.178], [-1.573, 3.217, -3.178], [-7.864, 0.012, -3.178], [-7.864, 3.217, -3.178], [-6.291, 2.55, -2.27], [-6.291, 0.584, -2.27], [-3.145, 2.55, -2.27], [-3.145, 0.584, -2.27], [-9.436, 2.55, -2.27], [-9.436, 0.584, -2.27], [-3.145, 0.012, -0.454], [-3.145, 3.217, -0.454], [-9.436, 0.012, -0.454], [-9.436, 3.217, -0.454], [-6.291, 0.012, -0.454], [-6.291, 3.217, -0.454], [-4.718, 2.55, 0.454], [-4.718, 0.584, 0.454], [-1.573, 2.55, 0.454], [-1.573, 0.584, 0.454], [-7.864, 2.55, 0.454], [-7.864, 0.584, 0.454], [-1.573, 0.012, 2.27], [-1.573, 3.217, 2.27], [-7.864, 0.012, 2.27], [-7.864, 3.217, 2.27], [-4.718, 0.012, 2.27], [-4.718, 3.217, 2.27], [-3.145, 2.55, 3.178], [-3.145, 0.584, 3.178], [-9.436, 2.55, 3.178], [-9.436, 0.584, 3.178], [-6.291, 2.55, 3.178], [-6.291, 0.584, 3.178], [-9.436, 0.012, 4.994], [-9.436, 3.217, 4.994], [-6.291, 0.012, 4.994], [-6.291, 3.217, 4.994], [-3.145, 0.012, 4.994], [-3.145, 3.217, 4.994], [-1.576, 2.551, 5.885], [-1.58, 0.591, 5.882], [-7.858, 2.555, 5.895], [-7.857, 0.592, 5.895], [-4.72, 2.556, 5.914], [-4.718, 0.584, 5.932], [-1.594, 5.104, 7.662], [-7.84, 5.112, 7.684], [-4.715, 5.11, 7.748], [-1.589, 3.217, 7.71], [-7.846, 3.22, 7.73], [-4.725, 3.212, 7.762], [-0.012, 0.602, 8.508], [-0.005, 2.554, 8.582], [-3.118, 0.58, 8.657], [-6.299, 0.585, 8.669], [-3.14, 2.546, 8.646], [-6.296, 2.554, 8.676], [-0.031, 5.095, 10.23], [-0.022, 3.235, 10.394], [-3.042, 5.102, 10.458], [-6.344, 5.13, 10.485], [-3.124, 3.208, 10.478], [-6.312, 3.231, 10.543], [-4.683, 0.621, 11.282], [-7.998, 0.644, 11.232], [-1.435, 0.601, 11.384], [-4.7, 2.688, 11.49], [-7.929, 2.668, 11.467], [-1.536, 2.604, 11.483], [-9.073, 0.376, 12.967], [-4.489, 0.319, 13.213], [-2.02, 4.311, 13.358], [-6.801, 4.492, 13.852], [-9.06, 2.844, 13.85], [-4.42, 2.86, 14.011], [-2.031, 1.863, 14.822], [-6.746, 1.839, 14.934], [-9.1, 0.678, 15.704], [-4.35, 0.83, 15.932], [-2.059, 4.255, 16.126], [-6.699, 4.37, 16.572], [-4.364, 3.222, 17.175], [-9.078, 3.173, 17.059], [-1.985, 1.799, 17.419], [-6.714, 1.838, 17.515], [-4.336, 0.784, 18.711], [-9.076, 0.744, 18.602], [-1.979, 4.483, 18.903], [-6.709, 4.472, 19.194], [-4.329, 3.383, 19.886], [-9.066, 3.345, 19.794], [-1.977, 1.825, 20.259], [-6.693, 1.85, 20.338], [-4.307, 0.738, 21.316], [-9.08, 0.723, 21.234], [-1.981, 4.479, 21.591], [-6.692, 4.71, 22.07]]}, "structure_relaxed_in_r2scan": {"lattice_angstrom": [[0.0, 5.098, 0.0], [-9.436, 0.0, 0.0], [-1.949, -2.22, 36.749]], "species": ["Pt", "Pt", "Ta", "Ta", "Pt", "Pt", "Pt", "Ta", "Ta", "Ga", "N", "Ga", "Ga", "N", "N", "N", "Al", "N", "N", "Al", "Al", "Ga", "Ga", "N", "N", "N", "Ga", "Al", "N", "Al", "N", "Al", "N", "Ga", "N", "Ga", "N", "Ga", "N", "Al", "N", "Al", "N", "Al", "N", "Ga", "N", "Ga", "N", "Ga", "N", "Al", "N", "Al", "N", "Al", "N", "Ga", "N", "Ga", "N", "Ga", "N", "Al", "N", "Al", "N", "Al", "N", "Ga", "N", "Ga", "N", "Ga", "N", "Al", "N", "Al", "N", "Al", "N", "Ga", "N", "Ga", "N", "Ga", "N", "Al", "Al", "Al", "N", "N", "N", "N", "Ga", "N", "N", "Ga", "Ga", "Al", "N", "Al", "Al", "N", "N", "N", "N", "N", "Ga", "Ga", "Ga", "Ta", "Ta", "Pt", "Pt", "Pt", "Pt", "Ta", "Ta", "Pt", "Pt", "Pt", "Pt", "Ta", "Ta", "Pt", "Pt", "Pt", "Pt", "Ta", "Ta", "Pt", "Pt", "Pt", "Pt", "Ta", "Ta", "Pt", "Pt"], "cartesian_positions_angstrom": [[-7.118, 0.435, -14.012], [-2.298, 0.441, -13.988], [-4.708, 4.34, -13.87], [-9.426, 4.161, -13.895], [-6.66, 3.068, -12.512], [-2.769, 3.068, -12.503], [0.003, 2.116, -12.431], [-2.952, 0.518, -11.485], [-6.481, 0.517, -11.496], [-4.718, 2.837, -10.835], [-4.719, 0.619, -10.5], [-8.051, 2.656, -10.469], [-1.377, 2.657, -10.465], [-1.648, 0.645, -10.203], [-7.78, 0.642, -10.21], [-4.717, 3.227, -8.824], [-4.718, 5.12, -8.65], [-7.887, 3.223, -8.628], [-1.547, 3.224, -8.625], [-1.566, 5.101, -8.508], [-7.869, 5.101, -8.512], [-3.172, 2.55, -7.801], [-6.262, 2.55, -7.802], [-6.259, 0.59, -7.694], [-3.177, 0.59, -7.693], [-9.434, 0.589, -7.636], [0.002, 2.536, -7.689], [-6.279, 0.009, -5.895], [-6.285, 3.206, -5.947], [-3.158, 0.009, -5.894], [-3.152, 3.206, -5.946], [-9.436, 0.005, -5.857], [-9.436, 3.215, -5.886], [-7.864, 2.55, -4.994], [-7.864, 0.584, -4.994], [-4.718, 2.55, -4.994], [-4.718, 0.584, -4.994], [-1.573, 2.55, -4.994], [-1.573, 0.584, -4.994], [-4.718, 0.012, -3.178], [-4.718, 3.217, -3.178], [-1.573, 0.012, -3.178], [-1.573, 3.217, -3.178], [-7.864, 0.012, -3.178], [-7.864, 3.217, -3.178], [-6.291, 2.55, -2.27], [-6.291, 0.584, -2.27], [-3.145, 2.55, -2.27], [-3.145, 0.584, -2.27], [-9.436, 2.55, -2.27], [-9.436, 0.584, -2.27], [-3.145, 0.012, -0.454], [-3.145, 3.217, -0.454], [-9.436, 0.012, -0.454], [-9.436, 3.217, -0.454], [-6.291, 0.012, -0.454], [-6.291, 3.217, -0.454], [-4.718, 2.55, 0.454], [-4.718, 0.584, 0.454], [-1.573, 2.55, 0.454], [-1.573, 0.584, 0.454], [-7.864, 2.55, 0.454], [-7.864, 0.584, 0.454], [-1.573, 0.012, 2.27], [-1.573, 3.217, 2.27], [-7.864, 0.012, 2.27], [-7.864, 3.217, 2.27], [-4.718, 0.012, 2.27], [-4.718, 3.217, 2.27], [-3.145, 2.55, 3.178], [-3.145, 0.584, 3.178], [-9.436, 2.55, 3.178], [-9.436, 0.584, 3.178], [-6.291, 2.55, 3.178], [-6.291, 0.584, 3.178], [-9.436, 0.012, 4.994], [-9.436, 3.217, 4.994], [-6.291, 0.012, 4.994], [-6.291, 3.217, 4.994], [-3.145, 0.012, 4.994], [-3.145, 3.217, 4.994], [-1.576, 2.552, 5.898], [-1.579, 0.594, 5.869], [-7.86, 2.554, 5.912], [-7.859, 0.591, 5.89], [-4.723, 2.554, 5.923], [-4.722, 0.587, 5.91], [-1.602, 5.114, 7.667], [-7.861, 5.116, 7.704], [-4.739, 5.114, 7.739], [-1.597, 3.223, 7.702], [-7.863, 3.221, 7.727], [-4.746, 3.216, 7.745], [-0.027, 0.609, 8.518], [-0.021, 2.564, 8.615], [-3.147, 0.596, 8.602], [-6.312, 0.592, 8.657], [-3.158, 2.558, 8.648], [-6.312, 2.56, 8.693], [-0.09, 5.127, 10.282], [-0.045, 3.255, 10.406], [-3.081, 5.12, 10.412], [-6.354, 5.14, 10.498], [-3.159, 3.234, 10.447], [-6.334, 3.234, 10.538], [-4.695, 0.638, 11.263], [-8.012, 0.655, 11.219], [-1.536, 0.651, 11.306], [-4.714, 2.693, 11.491], [-7.955, 2.68, 11.485], [-1.584, 2.611, 11.494], [-8.828, 0.356, 13.055], [-4.355, 0.337, 13.182], [-1.848, 4.322, 13.393], [-6.612, 4.426, 13.831], [-8.908, 2.833, 13.914], [-4.286, 2.864, 13.993], [-1.897, 1.886, 14.82], [-6.63, 1.766, 14.988], [-9.032, 0.732, 15.809], [-4.244, 0.777, 15.888], [-1.951, 4.241, 16.154], [-6.643, 4.378, 16.561], [-4.313, 3.185, 17.157], [-8.997, 3.171, 17.115], [-1.933, 1.771, 17.418], [-6.661, 1.828, 17.582], [-4.291, 0.787, 18.681], [-9.032, 0.775, 18.65], [-1.942, 4.435, 18.878], [-6.661, 4.469, 19.194], [-4.284, 3.365, 19.868], [-9.04, 3.348, 19.823], [-1.941, 1.757, 20.178], [-6.662, 1.838, 20.361], [-4.21, 0.745, 21.326], [-9.107, 0.738, 21.302], [-1.942, 4.368, 21.568], [-6.657, 4.669, 22.061]]}}, {"contact_face": "(111)", "contact_strains_percent": [5.0, -0.8], "area_angstrom2": 64.1, "formula": "Al36Ga40N76Pt32Ta18", "electron_barrier_eV": 1.47, "hole_barrier_eV": 2.71, "interface_energy_J_per_m2": 1.57, "rough_electron_barrier_at_the_opposite_face_eV": 1.18, "k_mesh": [6, 2, 1], "largest_force_eV_per_angstrom": 0.066, "relaxation_settled": true, "thickest_mixed_layer_angstrom": 1.2, "contact_atoms": 50, "contact_atoms_over_3.6_angstrom_from_the_semiconductors": 29, "structure_from_the_learned_potential": {"lattice_angstrom": [[0.0, 5.098, 0.0], [-12.582, 0.0, 0.0], [-0.735, -1.292, 39.339]], "species": ["Ta", "Ta", "Ta", "Ta", "Pt", "Pt", "Pt", "Pt", "Pt", "Pt", "Pt", "Pt", "Ta", "Ta", "Ta", "Ta", "Ga", "Ga", "N", "Ga", "N", "N", "Ga", "N", "N", "N", "Al", "Al", "N", "Al", "N", "Al", "N", "N", "N", "Ga", "N", "Ga", "Ga", "Ga", "N", "Al", "N", "Al", "N", "Al", "Al", "N", "N", "N", "N", "N", "Ga", "Ga", "Ga", "Ga", "Al", "N", "Al", "N", "Al", "N", "Al", "N", "Ga", "N", "Ga", "N", "Ga", "N", "Ga", "N", "Al", "N", "Al", "N", "Al", "N", "Al", "N", "Ga", "N", "Ga", "N", "Ga", "N", "Ga", "N", "Al", "N", "Al", "N", "Al", "N", "Al", "N", "Ga", "N", "Ga", "N", "Ga", "N", "Ga", "N", "Al", "N", "Al", "N", "Al", "N", "Al", "N", "Ga", "N", "Ga", "N", "Ga", "N", "Ga", "N", "Al", "N", "Al", "N", "Al", "N", "Al", "N", "Ga", "N", "Ga", "N", "Ga", "N", "Ga", "N", "Al", "Al", "Al", "Al", "N", "N", "N", "N", "N", "Ga", "N", "N", "Ga", "N", "Ga", "Ga", "Al", "Al", "Al", "N", "Al", "N", "N", "N", "N", "N", "N", "Ga", "Ga", "N", "Ga", "Ta", "Ta", "Ga", "Pt", "Pt", "Pt", "Pt", "Pt", "Pt", "Pt", "Pt", "Ta", "Ta", "Ta", "Ta", "Pt", "Pt", "Pt", "Pt", "Pt", "Pt", "Pt", "Pt", "Ta", "Ta", "Ta", "Ta", "Pt", "Pt", "Pt", "Pt", "Pt", "Pt", "Pt", "Pt"], "cartesian_positions_angstrom": [[-2.346, 3.421, -17.491], [-8.31, 1.062, -17.767], [-5.388, 2.255, -17.68], [-11.598, 4.489, -17.422], [-9.004, 3.793, -16.867], [-3.165, 0.897, -16.468], [-6.217, 4.882, -16.582], [-12.412, 1.738, -16.401], [-4.366, 3.277, -15.373], [-7.134, 2.221, -15.468], [-1.711, 3.074, -14.939], [-10.78, 3.317, -14.959], [-5.002, 0.707, -14.389], [-8.051, 4.807, -14.531], [-1.716, 0.42, -14.29], [-11.086, 0.652, -14.348], [-9.093, 2.593, -13.27], [-6.149, 3.034, -13.248], [-6.428, 5.095, -13.198], [-3.306, 2.696, -13.119], [-9.383, 0.632, -13.206], [-3.274, 0.614, -13.092], [-12.538, 2.86, -13.246], [-0.032, 0.641, -13.111], [-9.393, 3.185, -11.407], [-3.171, 3.225, -11.304], [-9.422, 5.078, -11.376], [-3.178, 5.106, -11.277], [-6.279, 3.151, -11.306], [-6.32, 5.042, -11.28], [-12.575, 3.243, -11.368], [-0.002, 5.126, -11.287], [-7.879, 0.555, -10.446], [-10.988, 0.58, -10.471], [-4.751, 0.562, -10.424], [-10.976, 2.545, -10.486], [-1.586, 0.594, -10.44], [-7.866, 2.509, -10.429], [-1.565, 2.554, -10.448], [-4.733, 2.513, -10.388], [-11.002, 3.207, -8.671], [-7.873, 5.088, -8.606], [-7.864, 3.197, -8.634], [-10.999, 5.101, -8.625], [-1.569, 3.213, -8.644], [-4.728, 5.089, -8.585], [-1.573, 5.105, -8.601], [-4.719, 3.201, -8.605], [-12.575, 0.582, -7.733], [-6.301, 0.573, -7.716], [-9.44, 0.577, -7.722], [-3.147, 0.58, -7.719], [-12.57, 2.548, -7.727], [-9.442, 2.541, -7.717], [-6.299, 2.536, -7.698], [-3.136, 2.544, -7.704], [-6.293, 0.006, -5.885], [-6.292, 3.212, -5.903], [-3.145, 0.008, -5.886], [-3.143, 3.213, -5.907], [-12.579, 0.009, -5.895], [-12.58, 3.212, -5.92], [-9.437, 0.007, -5.891], [-9.438, 3.211, -5.914], [-7.864, 2.55, -4.994], [-7.864, 0.584, -4.994], [-4.718, 2.55, -4.994], [-4.718, 0.584, -4.994], [-1.573, 2.55, -4.994], [-1.573, 0.584, -4.994], [-11.009, 2.55, -4.994], [-11.009, 0.584, -4.994], [-4.718, 0.012, -3.178], [-4.718, 3.217, -3.178], [-1.573, 0.012, -3.178], [-1.573, 3.217, -3.178], [-11.009, 0.012, -3.178], [-11.009, 3.217, -3.178], [-7.864, 0.012, -3.178], [-7.864, 3.217, -3.178], [-6.291, 2.55, -2.27], [-6.291, 0.584, -2.27], [-3.145, 2.55, -2.27], [-3.145, 0.584, -2.27], [-12.582, 2.55, -2.27], [-12.582, 0.584, -2.27], [-9.436, 2.55, -2.27], [-9.436, 0.584, -2.27], [-3.145, 0.012, -0.454], [-3.145, 3.217, -0.454], [-12.582, 0.012, -0.454], [-12.582, 3.217, -0.454], [-9.436, 0.012, -0.454], [-9.436, 3.217, -0.454], [-6.291, 0.012, -0.454], [-6.291, 3.217, -0.454], [-4.718, 2.55, 0.454], [-4.718, 0.584, 0.454], [-1.573, 2.55, 0.454], [-1.573, 0.584, 0.454], [-11.009, 2.55, 0.454], [-11.009, 0.584, 0.454], [-7.864, 2.55, 0.454], [-7.864, 0.584, 0.454], [-1.573, 0.012, 2.27], [-1.573, 3.217, 2.27], [-11.009, 0.012, 2.27], [-11.009, 3.217, 2.27], [-7.864, 0.012, 2.27], [-7.864, 3.217, 2.27], [-4.718, 0.012, 2.27], [-4.718, 3.217, 2.27], [-3.145, 2.55, 3.178], [-3.145, 0.584, 3.178], [-12.582, 2.55, 3.178], [-12.582, 0.584, 3.178], [-9.436, 2.55, 3.178], [-9.436, 0.584, 3.178], [-6.291, 2.55, 3.178], [-6.291, 0.584, 3.178], [-12.582, 0.012, 4.994], [-12.582, 3.217, 4.994], [-9.436, 0.012, 4.994], [-9.436, 3.217, 4.994], [-6.291, 0.012, 4.994], [-6.291, 3.217, 4.994], [-3.145, 0.012, 4.994], [-3.145, 3.217, 4.994], [-1.571, 2.556, 5.902], [-1.564, 0.592, 5.899], [-11.011, 2.554, 5.905], [-11.008, 0.585, 5.923], [-7.868, 2.548, 5.888], [-7.87, 0.585, 5.9], [-4.715, 2.552, 5.89], [-4.718, 0.593, 5.88], [-4.703, 5.116, 7.666], [-7.868, 5.092, 7.684], [-1.561, 5.124, 7.695], [-11.012, 5.103, 7.721], [-4.716, 3.224, 7.722], [-7.902, 3.201, 7.734], [-1.55, 3.23, 7.746], [-11.018, 3.21, 7.769], [-6.292, 0.582, 8.55], [-6.299, 2.538, 8.578], [-3.135, 0.616, 8.548], [-9.432, 0.56, 8.642], [-9.458, 2.52, 8.649], [-12.568, 0.597, 8.644], [-3.135, 2.574, 8.639], [-0.01, 2.556, 8.668], [-6.229, 5.096, 10.31], [-3.116, 5.177, 10.341], [-9.387, 5.067, 10.405], [-6.361, 3.211, 10.403], [-0.063, 0.106, 10.448], [-3.138, 3.3, 10.451], [-9.486, 3.114, 10.566], [-0.011, 3.209, 10.579], [-7.796, 0.459, 11.266], [-4.7, 0.736, 11.114], [-1.605, 0.727, 11.216], [-7.841, 2.448, 11.45], [-4.75, 2.705, 11.324], [-10.984, 0.2, 11.384], [-1.697, 2.638, 11.64], [-11.091, 3.329, 11.805], [-7.48, 4.814, 13.128], [-4.244, 0.643, 12.966], [-1.803, 4.97, 13.228], [-11.323, 1.049, 13.427], [-5.191, 3.406, 13.726], [-8.197, 2.193, 13.927], [-9.446, 4.553, 14.679], [-2.469, 2.452, 14.095], [-12.237, 3.469, 14.307], [-5.889, 0.835, 14.822], [-10.27, 2.131, 15.646], [-3.462, 4.835, 15.405], [-0.578, 0.978, 15.366], [-6.915, 3.499, 15.856], [-11.268, 4.566, 16.763], [-4.281, 2.472, 16.357], [-7.938, 0.92, 16.637], [-1.446, 3.508, 16.58], [-12.055, 1.927, 17.754], [-5.25, 4.896, 17.446], [-8.851, 3.381, 17.665], [-2.308, 0.883, 17.6], [-6.258, 2.245, 18.423], [-0.266, 4.612, 18.856], [-9.729, 0.884, 18.649], [-3.236, 3.456, 18.642], [-7.32, 4.99, 19.428], [-1.214, 1.97, 20.026], [-4.197, 0.936, 19.778], [-10.668, 3.323, 19.87], [-8.015, 2.39, 20.36], [-2.028, 4.447, 20.88], [-5.123, 3.449, 20.604], [-11.365, 0.721, 20.859]]}, "structure_relaxed_in_r2scan": {"lattice_angstrom": [[0.0, 5.098, 0.0], [-12.582, 0.0, 0.0], [-0.642, -1.222, 39.249]], "species": ["Ta", "Ta", "Ta", "Ta", "Pt", "Pt", "Pt", "Pt", "Pt", "Pt", "Pt", "Pt", "Ta", "Ta", "Ta", "Ta", "Ga", "Ga", "N", "Ga", "N", "N", "Ga", "N", "N", "N", "Al", "Al", "N", "Al", "N", "Al", "N", "N", "N", "Ga", "N", "Ga", "Ga", "Ga", "N", "Al", "N", "Al", "N", "Al", "Al", "N", "N", "N", "N", "N", "Ga", "Ga", "Ga", "Ga", "Al", "N", "Al", "N", "Al", "N", "Al", "N", "Ga", "N", "Ga", "N", "Ga", "N", "Ga", "N", "Al", "N", "Al", "N", "Al", "N", "Al", "N", "Ga", "N", "Ga", "N", "Ga", "N", "Ga", "N", "Al", "N", "Al", "N", "Al", "N", "Al", "N", "Ga", "N", "Ga", "N", "Ga", "N", "Ga", "N", "Al", "N", "Al", "N", "Al", "N", "Al", "N", "Ga", "N", "Ga", "N", "Ga", "N", "Ga", "N", "Al", "N", "Al", "N", "Al", "N", "Al", "N", "Ga", "N", "Ga", "N", "Ga", "N", "Ga", "N", "Al", "Al", "Al", "Al", "N", "N", "N", "N", "N", "Ga", "N", "N", "Ga", "N", "Ga", "Ga", "Al", "Al", "Al", "N", "Al", "N", "N", "N", "N", "N", "N", "Ga", "Ga", "N", "Ga", "Ta", "Ta", "Ga", "Pt", "Pt", "Pt", "Pt", "Pt", "Pt", "Pt", "Pt", "Ta", "Ta", "Ta", "Ta", "Pt", "Pt", "Pt", "Pt", "Pt", "Pt", "Pt", "Pt", "Ta", "Ta", "Ta", "Ta", "Pt", "Pt", "Pt", "Pt", "Pt", "Pt", "Pt", "Pt"], "cartesian_positions_angstrom": [[-2.275, 3.474, -17.523], [-8.398, 1.045, -17.665], [-5.378, 2.225, -17.663], [-11.675, 4.506, -17.352], [-9.094, 3.834, -16.711], [-3.045, 1.0, -16.507], [-6.232, 4.915, -16.567], [-12.487, 1.704, -16.318], [-4.294, 3.357, -15.461], [-7.117, 2.273, -15.471], [-1.693, 3.13, -14.93], [-10.894, 3.296, -14.898], [-4.958, 0.783, -14.424], [-7.985, 4.864, -14.488], [-1.693, 0.401, -14.306], [-11.07, 0.655, -14.337], [-9.121, 2.642, -13.284], [-6.102, 3.068, -13.271], [-6.341, 5.15, -13.191], [-3.297, 2.718, -13.146], [-9.329, 0.661, -13.184], [-3.253, 0.664, -13.096], [-12.604, 2.776, -13.196], [-0.012, 0.645, -13.092], [-9.404, 3.214, -11.387], [-3.172, 3.25, -11.31], [-9.417, 5.102, -11.381], [-3.175, 5.133, -11.307], [-6.279, 3.181, -11.302], [-6.31, 5.07, -11.295], [-12.581, 3.246, -11.334], [-0.001, 5.128, -11.296], [-7.873, 0.582, -10.438], [-10.989, 0.597, -10.457], [-4.741, 0.585, -10.415], [-10.975, 2.559, -10.486], [-1.585, 0.609, -10.43], [-7.865, 2.536, -10.447], [-1.578, 2.568, -10.448], [-4.731, 2.537, -10.406], [-11.002, 3.212, -8.65], [-7.87, 5.101, -8.622], [-7.862, 3.207, -8.625], [-10.998, 5.109, -8.636], [-1.574, 3.221, -8.629], [-4.726, 5.104, -8.602], [-1.575, 5.116, -8.614], [-4.719, 3.212, -8.599], [-12.574, 0.588, -7.727], [-6.3, 0.581, -7.708], [-9.438, 0.586, -7.717], [-3.147, 0.587, -7.71], [-12.573, 2.554, -7.731], [-9.438, 2.549, -7.723], [-6.298, 2.544, -7.708], [-3.141, 2.55, -7.71], [-6.293, 0.008, -5.895], [-6.292, 3.212, -5.897], [-3.145, 0.01, -5.895], [-3.144, 3.214, -5.898], [-12.58, 0.012, -5.905], [-12.58, 3.213, -5.91], [-9.437, 0.01, -5.901], [-9.437, 3.212, -5.905], [-7.864, 2.55, -4.994], [-7.864, 0.584, -4.994], [-4.718, 2.55, -4.994], [-4.718, 0.584, -4.994], [-1.573, 2.55, -4.994], [-1.573, 0.584, -4.994], [-11.009, 2.55, -4.994], [-11.009, 0.584, -4.994], [-4.718, 0.012, -3.178], [-4.718, 3.217, -3.178], [-1.573, 0.012, -3.178], [-1.573, 3.217, -3.178], [-11.009, 0.012, -3.178], [-11.009, 3.217, -3.178], [-7.864, 0.012, -3.178], [-7.864, 3.217, -3.178], [-6.291, 2.55, -2.27], [-6.291, 0.584, -2.27], [-3.145, 2.55, -2.27], [-3.145, 0.584, -2.27], [-12.582, 2.55, -2.27], [-12.582, 0.584, -2.27], [-9.436, 2.55, -2.27], [-9.436, 0.584, -2.27], [-3.145, 0.012, -0.454], [-3.145, 3.217, -0.454], [-12.582, 0.012, -0.454], [-12.582, 3.217, -0.454], [-9.436, 0.012, -0.454], [-9.436, 3.217, -0.454], [-6.291, 0.012, -0.454], [-6.291, 3.217, -0.454], [-4.718, 2.55, 0.454], [-4.718, 0.584, 0.454], [-1.573, 2.55, 0.454], [-1.573, 0.584, 0.454], [-11.009, 2.55, 0.454], [-11.009, 0.584, 0.454], [-7.864, 2.55, 0.454], [-7.864, 0.584, 0.454], [-1.573, 0.012, 2.27], [-1.573, 3.217, 2.27], [-11.009, 0.012, 2.27], [-11.009, 3.217, 2.27], [-7.864, 0.012, 2.27], [-7.864, 3.217, 2.27], [-4.718, 0.012, 2.27], [-4.718, 3.217, 2.27], [-3.145, 2.55, 3.178], [-3.145, 0.584, 3.178], [-12.582, 2.55, 3.178], [-12.582, 0.584, 3.178], [-9.436, 2.55, 3.178], [-9.436, 0.584, 3.178], [-6.291, 2.55, 3.178], [-6.291, 0.584, 3.178], [-12.582, 0.012, 4.994], [-12.582, 3.217, 4.994], [-9.436, 0.012, 4.994], [-9.436, 3.217, 4.994], [-6.291, 0.012, 4.994], [-6.291, 3.217, 4.994], [-3.145, 0.012, 4.994], [-3.145, 3.217, 4.994], [-1.57, 2.558, 5.921], [-1.565, 0.594, 5.891], [-11.014, 2.555, 5.921], [-11.008, 0.587, 5.909], [-7.869, 2.549, 5.901], [-7.869, 0.588, 5.886], [-4.713, 2.554, 5.902], [-4.716, 0.597, 5.865], [-4.695, 5.126, 7.666], [-7.871, 5.1, 7.686], [-1.563, 5.13, 7.707], [-11.015, 5.109, 7.724], [-4.709, 3.233, 7.71], [-7.903, 3.206, 7.724], [-1.55, 3.234, 7.746], [-11.026, 3.212, 7.764], [-6.285, 0.6, 8.515], [-6.294, 2.552, 8.586], [-3.136, 0.625, 8.545], [-9.436, 0.573, 8.616], [-9.462, 2.532, 8.668], [-12.57, 0.605, 8.629], [-3.136, 2.581, 8.667], [-0.013, 2.563, 8.703], [-6.215, 5.122, 10.287], [-3.117, 5.187, 10.367], [-9.398, 5.082, 10.401], [-6.354, 3.239, 10.381], [-0.072, 0.108, 10.455], [-3.133, 3.308, 10.453], [-9.49, 3.133, 10.54], [-0.019, 3.219, 10.59], [-7.791, 0.504, 11.184], [-4.704, 0.747, 11.121], [-1.603, 0.729, 11.213], [-7.85, 2.462, 11.417], [-4.754, 2.73, 11.346], [-10.998, 0.213, 11.345], [-1.708, 2.626, 11.689], [-11.097, 3.33, 11.815], [-7.381, 4.815, 13.031], [-4.26, 0.73, 13.016], [-1.853, 5.002, 13.297], [-11.325, 1.043, 13.408], [-5.168, 3.338, 13.74], [-8.082, 2.222, 13.877], [-9.33, 4.604, 14.536], [-2.492, 2.466, 14.137], [-12.201, 3.499, 14.289], [-5.902, 0.765, 14.846], [-10.187, 2.189, 15.524], [-3.476, 4.8, 15.453], [-0.551, 0.998, 15.335], [-6.919, 3.51, 15.862], [-11.115, 4.701, 16.631], [-4.388, 2.461, 16.43], [-7.922, 0.96, 16.662], [-1.374, 3.556, 16.566], [-11.886, 2.062, 17.628], [-5.296, 4.888, 17.524], [-8.844, 3.405, 17.664], [-2.293, 0.917, 17.536], [-6.276, 2.255, 18.502], [-0.128, 4.709, 18.717], [-9.698, 0.906, 18.651], [-3.15, 3.514, 18.588], [-7.341, 4.93, 19.495], [-1.052, 2.097, 19.884], [-4.134, 1.032, 19.74], [-10.647, 3.366, 19.872], [-8.039, 2.332, 20.428], [-1.879, 4.604, 20.713], [-5.009, 3.56, 20.559], [-11.322, 0.789, 20.884]]}}, {"contact_face": "(100)", "contact_strains_percent": [6.9, -1.9], "area_angstrom2": 48.1, "formula": "Al27Ga30N57Pt25Ta13", "electron_barrier_eV": 1.87, "hole_barrier_eV": 2.31, "interface_energy_J_per_m2": 1.58, "rough_electron_barrier_at_the_opposite_face_eV": 1.33, "k_mesh": [6, 4, 1], "largest_force_eV_per_angstrom": 0.045, "relaxation_settled": true, "thickest_mixed_layer_angstrom": 0.0, "contact_atoms": 38, "contact_atoms_over_3.6_angstrom_from_the_semiconductors": 23, "structure_from_the_learned_potential": {"lattice_angstrom": [[0.0, 5.098, 0.0], [-9.436, 0.0, 0.0], [-1.248, 2.38, 39.47]], "species": ["Pt", "Pt", "Pt", "Pt", "Pt", "Pt", "Pt", "Pt", "Ta", "Ta", "Ta", "Ga", "N", "Ga", "Ga", "N", "N", "N", "Al", "N", "N", "Al", "Al", "Ga", "Ga", "N", "N", "N", "Ga", "N", "N", "Al", "Al", "Al", "N", "N", "N", "N", "Ga", "Ga", "Ga", "Al", "N", "Al", "N", "Al", "N", "Ga", "N", "Ga", "N", "Ga", "N", "Al", "N", "Al", "N", "Al", "N", "Ga", "N", "Ga", "N", "Ga", "N", "Al", "N", "Al", "N", "Al", "N", "Ga", "N", "Ga", "N", "Ga", "N", "Al", "N", "Al", "N", "Al", "N", "Ga", "N", "Ga", "N", "Ga", "N", "Al", "N", "Al", "N", "Al", "N", "Ga", "N", "Ga", "N", "Ga", "N", "Al", "Al", "Al", "N", "N", "N", "N", "Ga", "N", "Ga", "N", "Ga", "Al", "N", "Al", "N", "Al", "N", "N", "N", "N", "Ga", "Ga", "Ga", "Ta", "Pt", "Ta", "Pt", "Pt", "Pt", "Pt", "Pt", "Pt", "Pt", "Pt", "Ta", "Ta", "Ta", "Ta", "Pt", "Pt", "Pt", "Pt", "Pt", "Pt", "Pt", "Pt", "Ta", "Ta", "Ta", "Ta"], "cartesian_positions_angstrom": [[-1.568, 4.375, -16.867], [-3.937, 1.078, -16.995], [-8.639, 1.075, -17.005], [-6.29, 4.552, -16.694], [-6.289, 2.05, -15.946], [-1.567, 1.892, -15.766], [-8.543, 3.398, -15.163], [-4.036, 3.4, -15.154], [-1.576, 4.866, -14.271], [-4.653, 0.649, -14.345], [-7.933, 0.648, -14.354], [-6.291, 3.246, -13.525], [-6.296, 0.296, -13.214], [-0.293, 2.647, -13.139], [-2.85, 2.648, -13.134], [-3.09, 0.64, -13.067], [-0.058, 0.635, -13.07], [-6.292, 3.187, -11.503], [-6.291, 5.079, -11.31], [-9.437, 3.212, -11.313], [-3.144, 3.213, -11.309], [-0.004, 5.094, -11.27], [-3.14, 5.096, -11.268], [-4.746, 2.534, -10.494], [-7.837, 2.534, -10.495], [-4.734, 0.575, -10.445], [-7.848, 0.574, -10.446], [-1.572, 0.583, -10.396], [-1.572, 2.542, -10.377], [-4.732, 3.202, -8.671], [-7.851, 3.201, -8.672], [-4.725, 5.096, -8.608], [-7.856, 5.096, -8.609], [-1.572, 5.101, -8.575], [-1.573, 3.213, -8.595], [-6.291, 0.578, -7.72], [-9.425, 0.579, -7.716], [-3.157, 0.579, -7.716], [-6.291, 2.541, -7.723], [-3.162, 2.544, -7.715], [-9.419, 2.544, -7.714], [-6.29, 0.007, -5.892], [-6.291, 3.21, -5.916], [-3.148, 0.008, -5.888], [-3.15, 3.212, -5.91], [-9.433, 0.008, -5.888], [-9.432, 3.212, -5.91], [-7.864, 2.55, -4.994], [-7.864, 0.584, -4.994], [-4.718, 2.55, -4.994], [-4.718, 0.584, -4.994], [-1.573, 2.55, -4.994], [-1.573, 0.584, -4.994], [-4.718, 0.012, -3.178], [-4.718, 3.217, -3.178], [-1.573, 0.012, -3.178], [-1.573, 3.217, -3.178], [-7.864, 0.012, -3.178], [-7.864, 3.217, -3.178], [-6.291, 2.55, -2.27], [-6.291, 0.584, -2.27], [-3.145, 2.55, -2.27], [-3.145, 0.584, -2.27], [-9.436, 2.55, -2.27], [-9.436, 0.584, -2.27], [-3.145, 0.012, -0.454], [-3.145, 3.217, -0.454], [-9.436, 0.012, -0.454], [-9.436, 3.217, -0.454], [-6.291, 0.012, -0.454], [-6.291, 3.217, -0.454], [-4.718, 2.55, 0.454], [-4.718, 0.584, 0.454], [-1.573, 2.55, 0.454], [-1.573, 0.584, 0.454], [-7.864, 2.55, 0.454], [-7.864, 0.584, 0.454], [-1.573, 0.012, 2.27], [-1.573, 3.217, 2.27], [-7.864, 0.012, 2.27], [-7.864, 3.217, 2.27], [-4.718, 0.012, 2.27], [-4.718, 3.217, 2.27], [-3.145, 2.55, 3.178], [-3.145, 0.584, 3.178], [-9.436, 2.55, 3.178], [-9.436, 0.584, 3.178], [-6.291, 2.55, 3.178], [-6.291, 0.584, 3.178], [-9.436, 0.012, 4.994], [-9.436, 3.217, 4.994], [-6.291, 0.012, 4.994], [-6.291, 3.217, 4.994], [-3.145, 0.012, 4.994], [-3.145, 3.217, 4.994], [-1.58, 2.555, 5.896], [-1.581, 0.591, 5.9], [-7.861, 2.548, 5.883], [-7.86, 0.588, 5.889], [-4.712, 2.556, 5.908], [-4.716, 0.587, 5.926], [-7.85, 5.097, 7.676], [-1.597, 5.112, 7.694], [-4.709, 5.112, 7.738], [-7.852, 3.206, 7.708], [-1.596, 3.22, 7.729], [-4.693, 3.218, 7.748], [-0.004, 0.585, 8.541], [-0.006, 2.539, 8.576], [-6.301, 0.577, 8.631], [-6.277, 2.538, 8.611], [-3.138, 0.597, 8.688], [-3.137, 2.571, 8.697], [-0.007, 5.069, 10.278], [-9.437, 3.204, 10.377], [-6.348, 5.091, 10.426], [-6.27, 3.203, 10.418], [-3.114, 0.063, 10.504], [-3.121, 3.263, 10.567], [-7.98, 0.589, 11.28], [-4.745, 0.637, 11.347], [-1.484, 0.624, 11.345], [-7.867, 2.566, 11.37], [-4.73, 2.734, 11.523], [-1.512, 2.718, 11.517], [-0.463, 0.556, 13.08], [-7.572, 4.372, 13.033], [-5.166, 0.478, 13.276], [-0.629, 3.182, 13.912], [-5.101, 3.129, 14.001], [-7.532, 1.668, 14.323], [-2.834, 1.535, 14.355], [-2.868, 4.13, 15.497], [-0.476, 0.9, 15.76], [-7.499, 4.102, 15.636], [-5.175, 1.023, 15.909], [-5.177, 3.551, 16.948], [-0.466, 3.5, 16.905], [-7.554, 1.232, 17.152], [-2.809, 1.2, 17.124], [-5.19, 0.629, 18.576], [-0.451, 0.652, 18.493], [-7.55, 3.812, 18.306], [-2.807, 3.816, 18.257], [-2.808, 1.289, 19.875], [-7.546, 1.251, 19.959], [-5.161, 3.19, 19.728], [-0.478, 3.203, 19.719], [-2.821, 3.823, 21.011], [-7.535, 3.76, 20.966], [-5.178, 0.961, 21.331], [-0.464, 0.955, 21.302]]}, "structure_relaxed_in_r2scan": {"lattice_angstrom": [[0.0, 5.098, 0.0], [-9.436, 0.0, 0.0], [-1.398, 2.357, 39.472]], "species": ["Pt", "Pt", "Pt", "Pt", "Pt", "Pt", "Pt", "Pt", "Ta", "Ta", "Ta", "Ga", "N", "Ga", "Ga", "N", "N", "N", "Al", "N", "N", "Al", "Al", "Ga", "Ga", "N", "N", "N", "Ga", "N", "N", "Al", "Al", "Al", "N", "N", "N", "N", "Ga", "Ga", "Ga", "Al", "N", "Al", "N", "Al", "N", "Ga", "N", "Ga", "N", "Ga", "N", "Al", "N", "Al", "N", "Al", "N", "Ga", "N", "Ga", "N", "Ga", "N", "Al", "N", "Al", "N", "Al", "N", "Ga", "N", "Ga", "N", "Ga", "N", "Al", "N", "Al", "N", "Al", "N", "Ga", "N", "Ga", "N", "Ga", "N", "Al", "N", "Al", "N", "Al", "N", "Ga", "N", "Ga", "N", "Ga", "N", "Al", "Al", "Al", "N", "N", "N", "N", "Ga", "N", "Ga", "N", "Ga", "Al", "N", "Al", "N", "Al", "N", "N", "N", "N", "Ga", "Ga", "Ga", "Ta", "Pt", "Ta", "Pt", "Pt", "Pt", "Pt", "Pt", "Pt", "Pt", "Pt", "Ta", "Ta", "Ta", "Ta", "Pt", "Pt", "Pt", "Pt", "Pt", "Pt", "Pt", "Pt", "Ta", "Ta", "Ta", "Ta"], "cartesian_positions_angstrom": [[-1.579, 4.372, -16.868], [-3.975, 1.258, -17.029], [-8.618, 1.257, -17.034], [-6.298, 4.606, -16.741], [-6.297, 2.122, -15.814], [-1.577, 1.869, -15.747], [-8.658, 3.527, -15.232], [-3.935, 3.525, -15.224], [-1.576, 4.905, -14.297], [-4.666, 0.684, -14.336], [-7.921, 0.68, -14.338], [-6.286, 3.234, -13.527], [-6.294, 0.188, -13.213], [-0.269, 2.682, -13.163], [-2.877, 2.681, -13.161], [-3.099, 0.692, -13.048], [-0.051, 0.691, -13.05], [-6.291, 3.178, -11.463], [-6.292, 5.064, -11.314], [-9.437, 3.24, -11.311], [-3.145, 3.24, -11.31], [-0.01, 5.122, -11.283], [-3.138, 5.122, -11.282], [-4.741, 2.541, -10.496], [-7.842, 2.541, -10.497], [-4.735, 0.582, -10.436], [-7.849, 0.582, -10.437], [-1.573, 0.608, -10.387], [-1.573, 2.567, -10.398], [-4.729, 3.206, -8.657], [-7.853, 3.206, -8.658], [-4.725, 5.102, -8.618], [-7.858, 5.102, -8.618], [-1.573, 5.112, -8.587], [-1.573, 3.221, -8.593], [-6.291, 0.582, -7.712], [-9.426, 0.586, -7.709], [-3.156, 0.586, -7.709], [-6.291, 2.545, -7.727], [-3.161, 2.549, -7.72], [-9.421, 2.55, -7.72], [-6.291, 0.008, -5.898], [-6.291, 3.21, -5.91], [-3.148, 0.009, -5.895], [-3.149, 3.212, -5.905], [-9.433, 0.009, -5.895], [-9.432, 3.212, -5.905], [-7.864, 2.55, -4.994], [-7.864, 0.584, -4.994], [-4.718, 2.55, -4.994], [-4.718, 0.584, -4.994], [-1.573, 2.55, -4.994], [-1.573, 0.584, -4.994], [-4.718, 0.012, -3.178], [-4.718, 3.217, -3.178], [-1.573, 0.012, -3.178], [-1.573, 3.217, -3.178], [-7.864, 0.012, -3.178], [-7.864, 3.217, -3.178], [-6.291, 2.55, -2.27], [-6.291, 0.584, -2.27], [-3.145, 2.55, -2.27], [-3.145, 0.584, -2.27], [-9.436, 2.55, -2.27], [-9.436, 0.584, -2.27], [-3.145, 0.012, -0.454], [-3.145, 3.217, -0.454], [-9.436, 0.012, -0.454], [-9.436, 3.217, -0.454], [-6.291, 0.012, -0.454], [-6.291, 3.217, -0.454], [-4.718, 2.55, 0.454], [-4.718, 0.584, 0.454], [-1.573, 2.55, 0.454], [-1.573, 0.584, 0.454], [-7.864, 2.55, 0.454], [-7.864, 0.584, 0.454], [-1.573, 0.012, 2.27], [-1.573, 3.217, 2.27], [-7.864, 0.012, 2.27], [-7.864, 3.217, 2.27], [-4.718, 0.012, 2.27], [-4.718, 3.217, 2.27], [-3.145, 2.55, 3.178], [-3.145, 0.584, 3.178], [-9.436, 2.55, 3.178], [-9.436, 0.584, 3.178], [-6.291, 2.55, 3.178], [-6.291, 0.584, 3.178], [-9.436, 0.012, 4.994], [-9.436, 3.217, 4.994], [-6.291, 0.012, 4.994], [-6.291, 3.217, 4.994], [-3.145, 0.012, 4.994], [-3.145, 3.217, 4.994], [-1.58, 2.554, 5.91], [-1.579, 0.59, 5.897], [-7.862, 2.549, 5.896], [-7.861, 0.59, 5.88], [-4.71, 2.554, 5.914], [-4.71, 0.589, 5.904], [-7.856, 5.103, 7.683], [-1.591, 5.113, 7.711], [-4.698, 5.113, 7.724], [-7.856, 3.21, 7.706], [-1.594, 3.22, 7.728], [-4.685, 3.218, 7.734], [-0.005, 0.589, 8.551], [-0.006, 2.544, 8.605], [-6.282, 0.586, 8.578], [-6.274, 2.543, 8.613], [-3.139, 0.6, 8.682], [-3.136, 2.572, 8.709], [0.024, 5.09, 10.327], [-9.444, 3.217, 10.392], [-6.324, 5.097, 10.375], [-6.266, 3.216, 10.401], [-3.131, 0.067, 10.519], [-3.13, 3.263, 10.567], [-7.888, 0.619, 11.172], [-4.767, 0.646, 11.346], [-1.494, 0.639, 11.34], [-7.859, 2.564, 11.384], [-4.75, 2.729, 11.515], [-1.516, 2.738, 11.531], [-0.718, 0.55, 13.186], [-7.758, 4.419, 13.035], [-5.311, 0.483, 13.256], [-0.824, 3.207, 13.958], [-5.218, 3.155, 13.954], [-7.715, 1.754, 14.196], [-3.002, 1.548, 14.352], [-3.042, 4.156, 15.532], [-0.616, 1.087, 15.812], [-7.672, 4.146, 15.628], [-5.359, 1.135, 15.86], [-5.341, 3.61, 16.968], [-0.619, 3.603, 16.945], [-7.71, 1.264, 17.109], [-2.979, 1.19, 17.097], [-5.362, 0.777, 18.526], [-0.602, 0.787, 18.504], [-7.707, 3.768, 18.288], [-2.968, 3.734, 18.26], [-2.978, 1.204, 19.877], [-7.701, 1.289, 19.955], [-5.33, 3.332, 19.723], [-0.624, 3.33, 19.721], [-2.977, 3.827, 21.03], [-7.695, 3.891, 21.003], [-5.327, 1.096, 21.275], [-0.629, 1.092, 21.267]]}}], "notes_on_the_results": {"notes": ["the search could add or remove atoms at the chemical potentials given, as if from a reservoir, and the interface energy includes what that gained; had the two crystals been their only source, with pure elements left over or the alloy's proportions shifted, the same cells would give 1.88 J/m², or less if those elements reacted in turn"]}, "run_times": ["structure search with the learned potential PET-MAD, 8 runs (139 to 203 atoms): 461 to 887 s each on 16 vCPUs (AMD EPYC, Intel Xeon).", "r²SCAN relaxation in our DFT code, 4 runs (139 to 202 atoms): 266 to 1,117 s each on 16 vCPUs (AMD EPYC).", "r²SCAN single point in our DFT code (159 atoms): 849 s on 16 vCPUs (AMD EPYC).", "r²SCAN single point in our DFT code, 3 runs (139 to 202 atoms): 182 to 327 s each on 16 vCPUs (AMD EPYC)."]}